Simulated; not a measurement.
{"step": "IrO(chd)* → Ir(chd)* + O*", "abbreviations": {"chd": "1,3-cyclohexadiene, C6H8"}, "face": "Ir(211)", "about": "Part of a network of reactions for the thermal atomic layer deposition of Ir on itself. The slab was cut from the crystal at rev-vdW-DF2's lattice (a = 3.859 Å), and is 8.5 Å thick, with its lowest 50% of atoms held. It has (111) terraces three atoms wide, between (100) steps. In rev-vdW-DF2's tests of this slab with Cl, CO and an adatom, a finer k-mesh than the energies' moved an energy of adsorption by up to 0.008 eV (0.4%), a wider cell (where the site was the same) by 0.009 eV (0.5%), and more held layers by 0.02 eV (1.2%), where the percentages are of those energies' mean size.", "method": "Plane-wave PAW DFT in our DFT code. rev-vdW-DF2 made the structures and vibrations, from starts that learned potentials proposed, and r²SCAN+rVV10, optB88-vdW and RPBE are single points on those structures. optB88-vdW is close kin to rev-vdW-DF2, so their agreement shows little, and RPBE has no dispersion, so it binds large fragments too weakly. A star marks what is adsorbed. Each fragment is alone in its cell on a clean face, where a film that grows is crowded and rough. Energies are electronic, with no zero-point energy unless they say so. The slab is Ir72, with its lowest 36 atoms held, in a cell of 1.09 nm² by 27.5 Å, with a dipole correction. Its k-mesh is 2×2 shifted for structures and 3×3 shifted for energies, which are extrapolated from a Gaussian smearing of 0.2 eV. Each energy had a search for lower electronic states. rev-vdW-DF2's also tested for a magnet, and the other methods have spin only where it found one. Wavenumbers are with the slab held still, so by the reduced mass the stretch of a bond to one of its atoms is too low, by up to about half where that atom is much the lighter. Reactants and products are each at their lowest found, and apart, from runs that aren't among those timed here. Atoms count as bonded within 1.22 times the sum of their covalent radii plus 0.1 Å, and hollows of different stacking aren't told apart.", "search": "The learned potential PET-MAD began 18 scans and 40 guesses with the bonds half made, and refined the lowest, which it also tried at 24 other places. Another learned potential climbed from 32 copies of the lowest tops. DFT tried 3 of the lowest paths, and a lower one may exist. Moves between sites and conformers are taken to be faster than the step. One calculator jumped between all these structures, which is the likely cause of any warning on its trajectory's energy.", "known_errors": ["Against 15 barriers of small molecules on Ru, Rh, Ir and NiAl, derived from measurements (three are those of functionals that match molecular beams, one of them RPBE), the mean absolute error was 0.41 eV (46% of the mean size) in rev-vdW-DF2, 0.50 (55%) in r²SCAN+rVV10, 0.35 (39%) in optB88-vdW and 0.16 (18%) in RPBE. On average rev-vdW-DF2 put the 7 from the gas 0.56 eV (77%) too low, the 5 splittings on the surface 0.29 eV (31%) too low and the 3 recombinations 0.28 eV (22%) too high. In rev-vdW-DF2, 29 differences between them of over 0.2 eV (0.87 on average) were 58% off, and 86% had the right sign. So rev-vdW-DF2 missed our pass mark (0.2 eV and 25%, with differences under 50% off and 85% right in sign). RPBE met it. Trends between faces are barely tested. No measured case had a halogen, a precursor or a large ligand, or was on Mo or a silicide.", "In all 26 whole reactions that were checked against tabulated enthalpies (of metal halides, carbonyls and RuO₄), all four methods put the way from the gaseous precursor to the film too far uphill, by a mean 1.6 to 1.9 eV a molecule (47% to 57% of the mean size). Their spread doesn't show this error, and how it's shared among the steps is unknown.", "A random 162 steps were searched again on PET-MAD alone, about three times as hard and from another seed. In rev-vdW-DF2 its top was over 0.1 eV lower (about 14% of a typical barrier) in 24, and that much higher in 11. Only 10 of the lower ones were converged saddles that lead to the products, and those were at most 0.5 eV lower.", "As a test of the program alone, VASP made r²SCAN+rVV10 single points on the same structures for 1099 steps of smaller fragments without spin. Its barriers differed from our DFT code's by a mean 0.004 eV (0.6% of their mean size), and by at most 0.03."], "outcome": "The top is a saddle that was converged on DFT's forces, with a negative curvature along its mode. DFT relaxations from its two sides gave the structures before and after it. Those could stop at 0.05 eV/Å, so either may be a shelf and no true minimum.", "top_above_the_reactants_eV": {"rev-vdW-DF2": 0.34, "r²SCAN+rVV10": 0.39, "optB88-vdW": 0.34, "RPBE": 0.41, "range": "0.07 eV, 19% of their mean size (0.05 eV without RPBE)"}, "reaction_energy_eV": {"rev-vdW-DF2": -0.98, "r²SCAN+rVV10": -1.02, "optB88-vdW": -0.96, "RPBE": -1.06, "range": "0.10 eV, 10% of their mean size (0.06 eV without RPBE)", "signs": "agree"}, "rates": {"about": "By transition-state theory, at kT/h over the highest in free energy of the top and the two sides, with no tunnelling, diffusion or count of equivalent paths. Where two fragments meet, a constant is per site, and is to be multiplied by both coverages. The adsorbate's atoms vibrate harmonically on a rigid slab, with imaginary modes and those under 50 cm⁻¹ raised to that, which understates the entropy of what is loosely bound.", "°C": [200, 300, 400], "forward": {"rev-vdW-DF2_zero_point_change_to_the_top_eV": -0.06, "rev-vdW-DF2_prefactor_over_the_top_at_300_°C_per_s": "2.8e+12", "log10_rate_constant_per_s": {"rev-vdW-DF2": [9.4, 10.0, 10.4], "r²SCAN+rVV10": [8.9, 9.5, 10.0], "optB88-vdW": [9.4, 10.0, 10.4], "RPBE": [8.7, 9.4, 9.9], "range": [0.7, 0.6, 0.5], "range_without_RPBE": [0.5, 0.5, 0.4]}}, "backward": {"rev-vdW-DF2_zero_point_change_to_the_top_eV": -0.03, "rev-vdW-DF2_prefactor_over_the_top_at_300_°C_per_s": "5.9e+12", "log10_rate_constant_per_s": {"rev-vdW-DF2": [-1.0, 1.4, 3.1], "r²SCAN+rVV10": [-2.0, 0.6, 2.4], "optB88-vdW": [-0.8, 1.6, 3.3], "RPBE": [-2.6, 0.1, 2.0], "range": [1.8, 1.5, 1.3], "range_without_RPBE": [1.2, 1.0, 0.9]}}}, "in_rev-vdW-DF2": {"apart": {"IrO(chd)*": "Ir to 5 Ir; C to 1 Ir (×3); O to 1 Ir", "Ir(chd)*": "Ir to 5 Ir; C to 1 Ir (×2)", "O*": "O to 2 Ir"}, "along_the_path": {"before": {"eV_against_the_top_on_the_structures_mesh": 0.0, "parting_Ir1–O16_Å": 2.21, "bonded": "Ir to 5 Ir; C to 1 Ir (×2); O to 2 Ir"}, "top": {"eV_against_the_top_on_the_structures_mesh": 0.0, "parting_Ir1–O16_Å": 2.28, "bonded": "Ir to 5 Ir; C to 1 Ir (×2); O to 2 Ir"}, "after": {"eV_against_the_top_on_the_structures_mesh": -0.36, "parting_Ir1–O16_Å": 3.14, "bonded": "Ir to 5 Ir; C to 1 Ir (×2); O to 3 Ir"}}, "at_the_top": {"bonds_to_the_slab_Å": {"Ir1–Ir(s)": [2.6, 2.61, 2.68, 2.68, 2.7], "C2–Ir(s)": [2.13], "C14–Ir(s)": [2.15], "O16–Ir(s)": [2.05, 2.13]}, "own_bonds_Å": {"Ir1–C4": 2.21, "C2–C4": 1.48, "Ir1–C6": 2.19, "C4–C6": 1.43, "C6–C8": 1.51, "C8–C11": 1.53, "C2–C14": 1.49, "C11–C14": 1.53, "Ir1–O16": 2.28}, "bader_charge_e": -0.6, "bader_charges_e": {"Ir1": 0.28, "C2": -0.09, "C4": -0.09, "C6": -0.09, "C8": 0.03, "C11": 0.05, "C14": -0.11, "O16": -0.79}, "work_function_eV": {"clean": 5.53, "with_it": 4.6}, "d_band_centre_of_the_bonded_atoms_when_clean_eV": -2.1, "largest_move_of_a_slab_atom_Å": 0.12, "wavenumbers_cm-1": "46 76 106 119 130 136 166 205 235 257 352 383 423 457 494 511 563 688 761 790 816 858 878 884 908 959 998 1052 1080 1112 1135 1184 1230 1269 1298 1320 1333 1340 1402 1415 2548 2843 2874 2961 2969 2991 3029 3044", "structure_Å": "Ir1 0.00 0.00 0.78; C2 -2.69 -0.30 2.15; H3 -3.18 -1.19 2.57; C4 -1.28 -0.12 2.57; H5 -0.85 -0.92 3.19; C6 -0.65 1.16 2.53; H7 0.25 1.31 3.13; C8 -1.49 2.38 2.24; H9 -1.36 2.71 1.17; H10 -1.11 3.24 2.82; C11 -2.98 2.20 2.51; H12 -3.54 3.07 2.11; H13 -3.13 2.22 3.61; C14 -3.58 0.89 2.01; H15 -4.57 0.69 2.49; O16 2.17 0.69 0.93; Ir(s) -1.05 0.98 -1.40; Ir(s) 1.09 -0.80 -1.44; Ir(s) 1.42 1.82 -0.61; Ir(s) -0.33 -2.55 0.01; Ir(s) -2.46 -0.82 0.09; Ir(s) -4.55 0.88 0.09; Ir(s) 3.52 0.09 -0.61"}}, "doubts": ["Some of these results are doubtful; see the notes after them."], "notes_on_the_results": {"doubts": ["IrO(chd)* has a ring that lies on the slab, and holds its Ir by only one carbon, so it's well on the way to splitting.", "On a rigid slab the saddle has no imaginary mode, so its lowest one is left out of the rates."]}, "run_times": ["a search for a fragment's poses with the learned potential PET-MAD (88 atoms): 639 s on 16 vCPUs (AMD EPYC).", "a search for a step's saddles with the learned potential PET-MAD (88 atoms): 940 s on 16 vCPUs (AMD EPYC).", "rev-vdW-DF2 search for a saddle and its ends in our DFT code, with the learned potential PET-MAD choosing the steps, 2 runs (88 atoms): 1,100 to 1,470 s each on 16 vCPUs (AMD EPYC, Intel Xeon).", "rev-vdW-DF2 relaxation of a slab in our DFT code (72 atoms): 37 s on 16 vCPUs (AMD EPYC).", "rev-vdW-DF2 single point on a slab in our DFT code, with a search for lower electronic states, 3 runs (72 to 88 atoms): 43 to 1,227 s each on 16 vCPUs (AMD EPYC, Intel Xeon).", "r²SCAN+rVV10 single point on a slab in our DFT code, with a search for lower electronic states, 2 runs (72 to 88 atoms): 302 to 535 s each on 16 vCPUs (AMD EPYC, Intel Xeon).", "optB88-vdW single point on a slab in our DFT code, with a search for lower electronic states, 2 runs (72 to 88 atoms): 64 to 76 s each on 16 vCPUs (AMD EPYC).", "RPBE single point on a slab in our DFT code, with a search for lower electronic states, 2 runs (72 to 88 atoms): 53 to 73 s each on 16 vCPUs (AMD EPYC, Intel Xeon).", "searches for saddles and their ends with a learned potential, and not DFT (88 atoms): 16 s on one shared H100.", "rev-vdW-DF2 force constants of an adsorbate by finite differences in our DFT code, 3 runs (88 atoms): 542 to 1,480 s each on 16 vCPUs (AMD EPYC)."]}